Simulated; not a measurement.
{"title": "The residual resistivity of HfN (rock salt) with W on sites of Hf, 12.0 for each 100 of all its sites, which is 24% of its Hf sites", "composition, at.%": {"Hf": 38.0, "N": 50.0, "W": 12.0}, "the perfect crystal": "HfN (rock salt), Fm-3m (225)", "series": ["The residual resistivity of HfN (rock salt) with W on sites of Hf", "The residual resistivity of HfN (rock salt) with defects, about 12 for each 100 of all the crystal's sites", "The residual resistivity of nitrides with W on sites of the other element, about 12 for each 100 of all the crystal's sites"], "method": "The Kubo–Greenwood formula, summed by our own script on the levels and velocities of plane-wave PAW DFT in VASP 6.6.1, in r²SCAN, PBEsol and LDA, all on structures that PBEsol relaxed at 520 eV on 2×2×2 k-points. Each method has one self-consistent run on each cell, on 8 other inequivalent k-points, at 400 eV, with a Gaussian smearing of 0.1 eV and the PBE PAW datasets N, Hf_pv and W. The runs have no spin, and no moments were tried. A periodic cell conducts perfectly by itself, so each one's conductivity, as a mean over directions, was summed with an added scattering rate η of 0.1 to 0.5 eV (a Lorentzian's half width), and fitted to 1/(ρ + aη) + cη. The result is the cells' mean ρ, and the extrapolation is our own. The atoms are at rest, so it leaves out phonons, as well as grain boundaries, surfaces, spin–orbit coupling and localisation beyond the cell.", "structures found by": "Three supercells of different shapes each had 104 Hf and 104 N sites. In each, 25 random Hf atoms were replaced by W. Each cell was shaken and relaxed on the learned potential PET-MAD, and PBEsol then relaxed its atoms and its cell. The disorder is frozen in, and wasn't annealed. We didn't calculate whether the crystal would hold so much, or would hold it in this form, so a real film may instead have other defects, clusters or a second phase.", "our tests": "We compared about 680 of our results with about 3 defects for each 100 sites, in PBEsol, with the dilute limit by another method and program, which they needn't match exactly. In hosts with ample carriers, about 530 defects with no spin gave a median of 0.99 times that limit, with four fifths between 0.78 and 1.22 times, and all between 0.3 and 2.5. Another 70 weak scatterers, whose limit is under 5 µΩ·cm, gave 0.8 to 2.3 times, and 34 that were run with spin 0.2 to 1.9. In semimetals and other hosts with few carriers, 46 gave 0.1 to 3.3 times. That leaves out the cases that we call unresolved and ten whose guests lay in another place, and no larger amount was compared. The functionals share these errors, so their spread is no bound on them.", "lab check": "This method narrowly passed its lab check on crystals. r²SCAN (or PBEsol, for three with moments) was off by a factor of 1.32 on average, where our limit for passing is 1.35, against the measured residual resistivities of 21 crystals with 2 to 26% of vacancies or solutes. It gave 0.6 to 1.3 times the measured value, but 3.5 times for one nitride whose perfect crystal is unstable. It put in the right order all ten pairs that differ only in amount, and whose measured values differ by over 20%. None had interstitials or exchanged atoms, and none was of NiAl, TiN, Ru, Mo, Rh or Ir.", "results": {"r²SCAN": {"the residual resistivity, in µΩ·cm": 169, "the same from each cell alone, µΩ·cm": [175, 139, 192], "the same from η of 0.2 to 0.6 eV, µΩ·cm": 168, "the same for the perfect crystal, which should give zero, µΩ·cm": 0.1, "states at the Fermi level, per eV and atom": 0.24, "the perfect crystal's states there": 0.28}, "PBEsol": {"the residual resistivity, in µΩ·cm": 137, "the same from each cell alone, µΩ·cm": [144, 123, 145], "the same from η of 0.2 to 0.6 eV, µΩ·cm": 138, "the same for the perfect crystal, which should give zero, µΩ·cm": 0.1, "states at the Fermi level, per eV and atom": 0.26, "the perfect crystal's states there": 0.29}, "LDA": {"the residual resistivity, in µΩ·cm": 134, "the same from each cell alone, µΩ·cm": [142, 122, 139], "the same from η of 0.2 to 0.6 eV, µΩ·cm": 136, "the same for the perfect crystal, which should give zero, µΩ·cm": 0.1, "states at the Fermi level, per eV and atom": 0.26, "the perfect crystal's states there": 0.29}}, "the methods' range, as % of their mean": 24, "the resistivity over the number of defects for each 100 of all the sites, µΩ·cm": {"r²SCAN": 14, "PBEsol": 11, "LDA": 11}, "each element's rough share of the states at the Fermi level within the atoms' spheres, in r²SCAN, %": {"Hf": 49, "N": 15, "W": 35}, "the relaxed cells, in PBEsol": {"density, g/cm³": 14.6, "the perfect crystal's density, g/cm³": 14.1, "swelling over the perfect crystal with as many sites, % by volume (unsure by 0.5 points or more)": -2.9, "the largest principal strain of any cell against the perfect crystal, at equal volumes, % (unsure by up to 2 points)": 0.5, "rms move of the atoms from their sites, Å": 0.11, "shortest and typical distance from an atom of the first element to the nearest of the second, Å": {"W–W": [2.69, 2.88], "W–Hf": [2.83, 2.93], "W–N": [2.04, 2.17], "Hf–Hf": [3.0, 3.09], "Hf–N": [2.1, 2.18], "N–N": [2.76, 3.04]}}, "the first cell": {"vectors, Å": [[6.686, -8.912, 6.684], [-11.132, -6.661, 0.02], [4.465, -6.647, -11.097]], "atoms, Å": [["N", -2.37, -17.98, -4.49], ["N", -2.22, -8.85, -8.86], ["N", 6.64, -15.61, -2.26], ["N", 8.88, -13.34, -2.18], ["N", -0.02, -17.77, -2.2], ["N", 2.32, -11.16, -6.6], ["N", 4.41, -8.89, -6.67], ["N", -4.46, -13.29, -6.65], ["N", -0.03, -15.55, -4.4], ["N", 2.15, -13.32, -4.25], ["N", 4.5, -11.11, -4.45], ["N", -4.51, -15.45, -4.44], ["N", 2.25, -15.58, -2.21], ["N", 4.39, -13.33, -2.29], ["N", 6.69, -11.21, -2.21], ["N", -2.2, -15.58, -2.24], ["N", -4.42, -8.69, -6.63], ["N", 4.42, -15.5, 0.09], ["N", 6.86, -13.35, 0.15], ["N", -2.18, -17.81, 0.02], ["N", -2.18, -11.05, -6.57], ["N", -0.07, -8.81, -6.65], ["N", 2.2, -6.76, -6.68], ["N", -6.7, -11.1, -6.63], ["N", -2.22, -13.53, -4.43], ["N", 0.03, -11.08, -4.49], ["N", 2.21, -8.89, -4.44], ["N", 4.56, -6.64, -4.41], ["N", -4.41, -11.06, -4.47], ["N", -0.04, -13.33, -2.25], ["N", 2.25, -11.18, -2.2], ["N", 4.45, -8.91, -2.24], ["N", -4.44, -13.32, -2.2], ["N", -0.04, -15.56, 0.07], ["N", 2.71, -13.33, 0.03], ["N", 4.46, -11.1, 0.01], ["N", -4.42, -15.57, 0.01], ["N", -4.45, -6.65, -4.54], ["N", 4.51, -13.35, 2.14], ["N", 6.72, -11.14, 2.17], ["N", -2.19, -15.57, 2.28], ["N", -2.21, -8.92, -4.43], ["N", 0.04, -6.66, -4.45], ["N", 2.25, -4.41, -4.38], ["N", -6.67, -8.88, -4.53], ["N", -2.24, -11.08, -2.15], ["N", 0.0, -8.9, -2.26], ["N", 2.22, -6.63, -2.19], ["N", -6.68, -11.07, -2.14], ["N", -2.22, -13.35, 0.01], ["N", -0.01, -11.13, 0.04], ["N", 2.25, -8.91, 0.0], ["N", 4.44, -6.77, 0.0], ["N", -4.39, -11.09, 0.03], ["N", 0.03, -13.39, 2.2], ["N", 2.27, -11.13, 2.29], ["N", 4.45, -8.9, 2.28], ["N", -4.44, -13.34, 2.27], ["N", -6.67, -6.64, -2.08], ["N", 2.25, -13.26, 4.41], ["N", 4.41, -11.16, 4.47], ["N", -4.44, -15.57, 4.49], ["N", -4.39, -8.86, -2.21], ["N", -2.25, -6.65, -2.13], ["N", 0.04, -4.47, -2.17], ["N", -8.86, -8.87, -2.07], ["N", -2.27, -8.9, 0.01], ["N", 0.02, -6.64, 0.03], ["N", 2.36, -4.37, 0.07], ["N", -6.73, -9.02, -0.18], ["N", -2.22, -11.13, 2.24], ["N", 0.01, -8.9, 2.29], ["N", 2.25, -6.62, 2.32], ["N", -6.81, -11.08, 2.31], ["N", -2.26, -13.38, 4.46], ["N", 0.0, -11.06, 4.46], ["N", 2.25, -8.8, 4.45], ["N", 4.46, -6.61, 4.48], ["N", 0.08, -17.77, -6.65], ["N", -6.69, -4.56, -0.01], ["N", 6.72, -17.86, -4.38], ["N", 8.89, -15.61, -4.43], ["N", 0.11, -19.99, -4.4], ["N", -4.52, -6.66, 0.0], ["N", -2.22, -4.43, 0.0], ["N", 0.04, -2.2, -0.04], ["N", -8.97, -6.64, 0.03], ["N", -4.49, -8.89, 2.24], ["N", -2.23, -6.66, 2.25], ["N", -0.13, -4.45, 2.24], ["N", -4.44, -15.51, -8.76], ["N", 2.23, -15.55, -6.61], ["N", 4.53, -13.3, -6.68], ["N", 6.81, -11.1, -6.63], ["N", -2.22, -15.46, -6.7], ["N", 2.24, -17.76, -4.39], ["N", 4.51, -15.55, -4.37], ["N", 6.64, -13.37, -4.25], ["N", -2.24, -13.33, -8.76], ["N", -0.02, -11.09, -8.96], ["N", 2.23, -8.85, -8.89], ["N", 4.45, -6.67, -8.87], ["N", -4.45, -11.11, -8.93], ["N", 0.03, -13.27, -6.63], ["Hf", 6.75, -13.26, -6.44], ["Hf", 2.29, -20.0, -4.46], ["Hf", 4.53, -17.79, -4.47], ["Hf", -0.05, -13.3, -8.86], ["Hf", 2.17, -11.08, -8.78], ["Hf", 4.51, -8.9, -8.87], ["Hf", -0.06, -15.59, -6.61], ["Hf", 2.29, -13.34, -6.57], ["Hf", 4.55, -11.11, -6.65], ["Hf", -0.06, -17.79, -4.44], ["Hf", 2.27, -15.5, -4.41], ["Hf", 0.02, -20.02, -2.19], ["Hf", 2.25, -17.83, -2.15], ["Hf", 4.45, -15.45, -2.17], ["Hf", -4.41, -13.29, -8.87], ["Hf", -2.21, -11.12, -8.85], ["Hf", -0.01, -8.9, -8.79], ["Hf", 2.15, -6.6, -8.95], ["Hf", -4.35, -15.63, -6.58], ["Hf", -2.23, -13.21, -6.58], ["Hf", 4.43, -6.67, -6.62], ["Hf", -0.06, -13.27, -4.44], ["Hf", 2.27, -11.16, -4.43], ["Hf", 4.39, -8.83, -4.48], ["Hf", -2.27, -17.83, -2.27], ["Hf", 0.05, -15.51, -2.16], ["Hf", 4.51, -11.19, -2.24], ["Hf", 0.07, -17.81, 0.02], ["Hf", 6.69, -11.19, -0.02], ["Hf", -2.28, -8.89, -6.59], ["Hf", -0.01, -6.58, -6.65], ["Hf", 2.27, -4.47, -6.6], ["Hf", -4.37, -13.22, -4.44], ["Hf", 0.02, -8.88, -4.5], ["Hf", -4.43, -15.59, -2.26], ["Hf", -2.24, -13.31, -2.25], ["Hf", 0.0, -11.13, -2.2], ["Hf", 2.22, -8.86, -2.19], ["Hf", 4.45, -6.67, -2.22], ["Hf", -2.22, -15.57, 0.04], ["Hf", 2.18, -11.21, 0.01], ["Hf", 4.48, -8.92, 0.02], ["Hf", -2.2, -17.76, 2.33], ["Hf", 0.02, -15.58, 2.3], ["Hf", 2.23, -13.4, 2.19], ["Hf", 4.5, -11.14, 2.26], ["Hf", -6.67, -11.09, -4.39], ["Hf", -4.44, -8.87, -4.42], ["Hf", 0.04, -4.44, -4.36], ["Hf", -4.48, -11.06, -2.18], ["Hf", -2.21, -8.86, -2.24], ["Hf", 0.0, -6.67, -2.23], ["Hf", 2.26, -4.37, -2.15], ["Hf", -4.5, -13.29, 0.03], ["Hf", -2.19, -11.13, 0.03], ["Hf", 0.0, -8.89, 0.03], ["Hf", 2.26, -6.62, 0.06], ["Hf", -4.43, -15.59, 2.29], ["Hf", -2.18, -13.36, 2.27], ["Hf", 0.06, -11.18, 2.29], ["Hf", 2.22, -8.9, 2.21], ["Hf", 4.44, -6.62, 2.21], ["Hf", -2.14, -15.62, 4.52], ["Hf", 4.43, -8.93, 4.51], ["Hf", -4.49, -6.67, -2.23], ["Hf", -2.17, -4.46, -2.26], ["Hf", -4.52, -8.88, -0.01], ["Hf", -2.21, -6.67, 0.01], ["Hf", 0.06, -4.42, 0.05], ["Hf", -4.51, -11.11, 2.23], ["Hf", -2.22, -8.89, 2.26], ["Hf", 0.05, -6.64, 2.25], ["Hf", -4.51, -13.32, 4.51], ["Hf", -2.19, -11.14, 4.46], ["Hf", 0.07, -8.84, 4.52], ["Hf", -4.51, -4.46, -0.08], ["Hf", -2.25, -2.23, -0.04], ["Hf", 11.11, -15.54, -4.43], ["Hf", -6.75, -8.89, 2.11], ["W", 6.71, -15.74, -4.47], ["W", 9.08, -13.48, -4.39], ["W", -2.09, -17.63, -6.55], ["W", 4.33, -13.35, -4.53], ["W", 6.68, -10.94, -4.32], ["W", 6.67, -13.44, -2.04], ["W", 0.13, -10.99, -6.74], ["W", 2.11, -9.01, -6.66], ["W", -2.33, -15.75, -4.5], ["W", 2.07, -13.41, -1.99], ["W", 2.08, -15.34, -0.07], ["W", 4.75, -13.25, -0.08], ["W", -4.52, -10.99, -6.72], ["W", -2.2, -11.24, -4.33], ["W", 2.35, -6.63, -4.43], ["W", -0.03, -13.37, -0.09], ["W", -2.28, -6.59, -4.28], ["W", -0.03, -13.25, 4.47], ["W", 2.15, -10.96, 4.53], ["W", -6.56, -8.89, -2.38], ["W", -0.02, -2.26, -2.29], ["W", -6.57, -11.28, 0.05], ["W", 2.07, -4.39, 2.2], ["W", -8.82, -8.8, 0.14], ["W", -6.79, -6.8, 0.15]]}, "run_times": ["relaxations with the learned potential PET-MAD, and not DFT, 4 runs (208 atoms): 17 to 58 s each on 4 vCPUs (AMD EPYC, Intel Xeon).", "PBEsol relaxation, in VASP, 8 runs (208 atoms): 830 to 7,542 s each on 32 vCPUs (AMD EPYC, Intel Xeon).", "r²SCAN single point with optical matrix elements, in VASP, 6 runs (208 atoms): 1,180 to 3,720 s each on 32 vCPUs (AMD EPYC, Intel Xeon).", "PBEsol single point with optical matrix elements, in VASP, 6 runs (208 atoms): 1,221 to 3,729 s each on 32 vCPUs (AMD EPYC, Intel Xeon).", "LDA single point with optical matrix elements, in VASP, 6 runs (208 atoms): 1,172 to 3,136 s each on 32 vCPUs (AMD EPYC)."]}